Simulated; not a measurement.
{"formula": "EuBr2·6H2O", "space_group": "P321", "property": "band gap", "method": {"name": "HSE06, without phonons or spin–orbit coupling", "program": "our DFT code", "known_error": "In our tests on three rock-salt chalcogenides of divalent europium, HSE06's gap was 1 to 1.5 eV narrower than the measured one, and we have no test on its other compounds."}, "notes": ["The least direct gap is taken within one spin.", "With divalent europium this gap depends on the code: VASP's is usually about 0.3 eV narrower than our DFT code's.", "HSE06 with spin–orbit coupling isn't set up here for magnets.", "The remaining notes are on the crystal's structure and ground state.", "r²SCAN can make the volume of a compound of divalent Eu 5% too small.", "r²SCAN puts europium's filled 4f states too high, so the real gap may be much wider than r²SCAN's.", "r²SCAN+rVV10 can choose the wrong magnetic order, or give one to a crystal that really has none."], "caution": "The crystal's structure or ground state is in some doubt; see the notes after the results.", "values": {"band_gap_eV": 2.41, "gap_type": "indirect, but nearly direct", "valence_top_at": "A", "conduction_bottom_at": "Γ", "least_direct_gap_eV": 2.44, "least_direct_gap_at": "Γ", "band_gap_with_spin_orbit_eV": null}, "structure": {"cell": {"a": 8.138, "c": 4.058}, "sites": [["Eu", "1a", 0, 0, 0], ["O", "3e", 0.3128, 0, 0], ["O", "3f", 0.7864, 0, 0.5], ["H", "6g", 0.0957, 0.4326, 0.0955], ["H", "6g", 0.109, 0.7673, 0.5214], ["Br", "2d", "1/3", "2/3", 0.4409]], "relaxed_in": "r²SCAN+rVV10", "starting_structure": "a guess, made by putting other elements into another crystal's structure, and relaxing or resizing it with learned potentials"}, "ground_state": {"method": "r²SCAN+rVV10", "program": "our DFT code", "energy_above_hull_meV_per_atom": 0, "band_gap_eV": 0.19, "magnetic_order": "ferromagnetic", "kind_of_order_is_decided_in_this_method": false}, "notes_on_the_results": {"notes": ["Both edges belong to the majority spin.", "The remaining notes are on the crystal's structure and ground state.", "The magnetic order is undecided, since the lowest states are too close to rank with confidence."]}, "run_times": {"this_property": ["Our DFT code, HSE06 single point with band energies (21 atoms, 36 k-points, bands at 2 k-points, spin-polarised): 44 s on 16 vCPUs (Intel Xeon)."]}}